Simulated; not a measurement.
{"formula": "Sb2Te3", "space_group": "R-3m", "property": "point defect", "of": {"defect": "Yb on Sb's site"}, "method": {"name": "r²SCAN+rVV10 supercell at one k-point, searched from several starting structures in PBEsol, corrected for its size, and set against HSE06's band edges", "program": "VASP 6.6.1, with our DFT code for the band edges and the permittivity, and pydefect 0.10.1 for the correction", "known_error": "Levels of a 4f shell weren't checked against measurement, but in r²SCAN Eu's lay 1.1 and 2.9 eV nearer the valence band, in two crystals, than an empirical model of spectra puts them; formation energies were 0.5 eV off for Schottky and Frenkel pairs, nearly all in halides, and a like calculation of neutral oxygen vacancies was 0.8 eV off."}, "notes": ["Only the nearest neighbours are listed, so longer bonds may be left out.", "The remaining notes are on the crystal's structure and ground state.", "The ground state's two gaps alone don't show whether spin–orbit coupling has inverted the bands.", "Without spin–orbit coupling, a narrow gap in r²SCAN+rVV10 of a compound of Sb, Te, Hg or Tl can be too wide as well as too narrow.", "With spin–orbit coupling a gap in r²SCAN+rVV10 is usually too narrow, unless the bands are inverted, so it needn't be nearer the real one than the gap without."], "caution": "Some of these results are doubtful; see the notes after them.", "structure": {"cell": {"a": 4.284, "c": 30.999}, "sites": [["Sb", "6c", 0, 0, 0.3971], ["Te", "3a", 0, 0, 0], ["Te", "6c", 0, 0, 0.2148]], "relaxed_in": "r²SCAN+rVV10", "starting_structure": "a measured one from the Crystallography Open Database"}, "values": {"stable_charges": null, "transition_levels": null, "formation_energy_with_fermi_level_at_valence_band_top_eV": null, "formation_energy_with_fermi_level_in_mid_gap_eV": null}, "ground_state": {"method": "r²SCAN+rVV10", "program": "our DFT code", "energy_above_hull_meV_per_atom": 0, "magnetic_order": "none"}, "notes_on_the_results": {"notes": ["Charges from +1 to −1 were calculated, in a supercell of 50 atoms whose images lie 11.3 Å apart. There, at one mean-value k-point, away from Γ, VASP relaxed twelve defect structures with PBEsol, and then, with r²SCAN+rVV10, the best at each charge that the defect held. A relaxation stops, often at its first step in the second functional, once it is predicted to gain under 4 meV more in the first or 8 meV in the second, and that gain is counted. One that runs out of steps may have up to 50 meV left. The size correction (after Kumagai and Oba) uses a static permittivity of 26 to over 200 by axis, from our DFT code's perturbation theory with r²SCAN. That functional gives this crystal a direct gap of only 0.31 eV, so the permittivity is a rough one, from a coarse k-mesh that avoids the points of high symmetry.", "The band edges are HSE06's, by our DFT code, 0.4 eV apart. Aligned by the mean electrostatic potential, HSE06's valence-band top lies 0.12 eV below r²SCAN+rVV10's, and its conduction-band bottom 0.04 eV above r²SCAN+rVV10's, whose gap is 0.28 eV with the supercell's settings. These values leave out spin–orbit coupling, which narrows the ground state's gap by 0.20 eV. Unless it is said below, a deep level stays put while those edges move, so its depth changes by that edge's shift.", "The defect's levels aren't settled, since at a charge of +1 and 0 a run didn't finish or didn't settle.", "The study goes on without counting those runs of the defect, so none of the numbers below is settled. That leaves no calculated state at a charge of +1 and 0, though one there may be stable. It may lie far lower, so any formation energy below may be far too high, and any charge beyond those that were calculated is a guess. As the Fermi level rises through the gap, the defect's charge goes from 0 to −1. (0/−1) isn't settled: at a charge of 0, a state that holds its hole may be missing. It isn't known whether the defect can turn positive.", "At a charge of −1, it has 6 Te at 3.08 to 3.11 Å, where Sb had 6 Te at 3.00 to 3.17 Å.", "Formation energy, not settled: 0.10 eV with the Fermi level in mid-gap (0.32 eV or less at the valence-band top and −0.12 eV at the conduction-band bottom), under the conditions of growth that favour the defect most, with chemical potentials, counted from the elements at 0 K, of −3.86 eV for Yb and −0.33 eV for Sb, in equilibrium with elemental Te and solid Yb₅Te₆ from our own calculations. Where the energy is below zero, the defect would form until it had moved the Fermi level.", "At a charge of +1 and 0 at least one starting structure didn't settle, or rearranged the whole cell, and is left out. Where Yb has a partly filled d or f shell, its levels are less sure, since r²SCAN misplaces such a shell. Spin–orbit coupling is left out, though it is strong in the f shell of Yb. Not every starting structure settled in the search for a distortion that traps a hole at a charge of −1, so a lower state at a charge of 0 may have been missed.", "These further numbers aren't settled. At a charge of 0 the search for a trapped hole found one that is bound by 0.24 eV, but its level reached the gap's other edge, where this method can't follow it. The distortion that traps the hole costs 0.09 eV, so that its light would peak at 0.11 eV. With a calculated band mass of 0.14 free-electron masses, a hydrogen-like model would bind the hole at a charge of 0 by under 0.01 eV.", "The remaining notes are on the crystal's structure and ground state.", "Learned potentials relaxed some other structures of this formula and put them higher, and DFT didn't calculate them, so one may still be lower."]}, "run_times": {"this_property": ["Our DFT code, r²SCAN single point, 2 runs (5 atoms): 3 s (64 k-points) and 5 s (338 k-points) on 4 vCPUs (AMD EPYC 9R45).", "Our DFT code, r²SCAN single point with band energies (5 atoms, 169 k-points, bands at 88 k-points): 3 s on 16 vCPUs (Intel Xeon).", "Our DFT code, r²SCAN single point with band energies, 4 runs (5 atoms): from 3 s (121 k-points, bands at 4 k-points) to 5 s (169 k-points, bands at 23 k-points) on 4 vCPUs, summing to 16 s.", "Our DFT code, HSE06 single point with band energies (5 atoms, 100 k-points, bands at 8 k-points): 64 s on 16 vCPUs (AMD EPYC).", "Our DFT code, r²SCAN DFPT permittivity and Born charges with their ground state (5 atoms, 50 k-points): 73 s on 4 vCPUs (AMD EPYC).", "Our DFT code, r²SCAN DFPT Γ-point phonons with their ground state (5 atoms, 50 k-points): 2.5 min on 4 vCPUs (AMD EPYC).", "pydefect, finite-size charge corrections, 6 runs: 2 to 3 s each on 4 vCPUs, summing to 14 s.", "Its runs, timed or not, include those on the perfect crystal, and any on an element, but not those behind its hull of competing phases."]}}